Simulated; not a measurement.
{"formula": "MgCu4Bi", "space_group": "F-43m", "property": "relaxed structure and formation energy", "method": {"name": "r²SCAN", "program": "dft", "known_error": "On alloys and other crystals with few anions or none in our tests, it missed measured formation enthalpies by 0.05 eV per atom and volumes by 1.5% on average. Its competing phases and elements may have used any of our builds. Put on one zero, their energies agreed within 0.13 meV per atom in nine of ten, but about one magnetic run in fifty ended in another state."}, "notes": ["A learned potential took the relaxation's first steps, and DFT finished it. No distortion of lower symmetry was looked for, except any that an order of spins or orbitals brings, so the crystal may be unstable against one.", "The values with spin–orbit coupling rest on a further run, with no atom moved. All the others leave it out. In our tests on four compounds of Pb, formation energies lay 0.12 eV per atom below measured enthalpies on average without the coupling, and 0.03 below with it.", "The hull is built from a list of measured and predicted phases of these elements, in the same method. Most of those were relaxed by a learned potential and then loosely by DFT, which in a few left the potential's cell as it was.", "In our tests the cohesive energies of 22 transition metals missed by 0.4 eV per atom on average, and a compound carries its elements' errors in proportion.", "Without spin–orbit coupling, which lowers free atoms of Tl, Pb, Bi and Po, the cohesive energy is too high.", "The states at the Fermi level are averaged over about 0.1 eV.", "The formation energy is relative to hcp Mg, fcc Cu and rhombohedral Bi.", "Our list of phases has no other structure of this formula, so none was compared."], "structure": {"cell": {"a": 7.158}, "sites": [["Mg", "4a", 0, 0, 0], ["Cu", "16e", 0.6261, 0.6261, 0.6261], ["Bi", "4c", 0.25, 0.25, 0.25]], "relaxed_in": "r²SCAN", "before_relaxation": {"source": "a calculated one from the Alexandria database", "space_group": "F-43m", "cell": {"a": 7.249}, "sites": [["Mg", "4a", 0, 0, 0], ["Cu", "16e", 0.6263, 0.6263, 0.6263], ["Bi", "4c", 0.25, 0.25, 0.25]]}}, "values": {"formation_energy_eV_per_atom": 0.012, "energy_above_hull_meV_per_atom": 102, "cohesive_energy_eV_per_atom": 3.25, "band_gap_eV": 0.0, "states_at_fermi_level_per_eV_per_atom": 0.27, "unenhanced_sommerfeld_coefficient_mJ_per_K2_per_mol_of_atoms": 0.63, "density_g_per_cm3": 8.83, "volume_Å3_per_atom": 15.28, "magnetic_order": "none", "formation_energy_with_spin_orbit_eV_per_atom": 0.041, "band_gap_with_spin_orbit_eV": 0.0, "states_at_fermi_level_with_spin_orbit_per_eV_per_atom": 0.29, "dimensions_of_bonding": 3, "is_polar": false, "nearest_neighbours_Å": {"Cu–Cu": 2.51, "Cu–Bi": 2.97, "Mg–Cu": 2.97}, "neighbours": {"Mg": "12 Cu at 2.97 Å and 4 Bi at 3.10 Å", "Cu": "6 Cu (3 at 2.51 and 3 at 2.55 Å), 3 Mg at 2.97 Å and 3 Bi at 2.97 Å [icosahedron]", "Bi": "12 Cu at 2.97 Å and 4 Mg at 3.10 Å"}, "lowest_mixture_of_other_formulas": [{"formula": "Cu", "share_of_atoms": 0.667}, {"formula": "Mg3Bi2", "space_group": "Ia-3", "share_of_atoms": 0.278, "formation_energy_eV_per_atom": -0.324, "structure_is_from": "the Materials Project"}, {"formula": "Bi", "share_of_atoms": 0.056}], "energy_above_that_mixture_meV_per_atom": 102}, "notes_on_the_results": {"notes": ["No lower state came from starting with parallel spins."]}, "run_times": {"relaxation_and_ground_state": ["The learned potential PET-MAD, first guess at the structure, which DFT may not use (6 atoms): 11 s on 4 vCPUs (AMD EPYC).", "r²SCAN single point, 5 runs (6 atoms): from 9 s (7×7×7 k-mesh, light settings) to 13 s (5×5×5 k-mesh, spin-polarised) on 4 vCPUs (Intel Xeon), summing to 58 s.", "r²SCAN relaxation (6 atoms, 432 k-points, 4 steps): 13 s on 4 vCPUs (Intel Xeon).", "r²SCAN single point with band energies (6 atoms, 8×8×8 k-mesh, bands at 96 k-points): 24 s on 4 vCPUs (Intel Xeon).", "r²SCAN single point with density of states (6 atoms, 6×6×6 k-mesh, 12×12×12 k-mesh for the density of states): 17 s on 4 vCPUs (Intel Xeon).", "r²SCAN+SOC single point with density of states (6 atoms, 6×6×6 k-mesh, 12×12×12 k-mesh for the density of states): 6 s on 16 vCPUs (AMD EPYC).", "Together these used 9.8 vCPU-minutes."]}}